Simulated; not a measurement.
{"formula": "LaPd3Ga4", "space_group": "P4/mmm", "property": "Bader charges", "method": {"name": "r²SCAN, with Bader's analysis of the density", "program": "our DFT code", "known_error": "In our tests on over 100 crystals, our DFT code's and VASP's mean charges of an element differed by 0.01 e in the median, and by about 0.3 e at most, in perchlorates, where our DFT code's match a calculation with all the electrons."}, "notes": ["A Bader charge is not an oxidation state: in a salt it's usually smaller, and in an alloy it also counts how the atoms share the space.", "Our own script averages the atoms' charges, and gives any maximum of the density on a bond between two like atoms of a non-metal or metalloid to those atoms.", "Electrons between the atoms, as in an electride, count as an atom's unless the density has a maximum there."], "values": {"mean_charges_e": {"La": 1.62, "Pd": -0.98, "Ga": 0.33}, "mean_basin_volumes_Å3": {"La": 22.4, "Pd": 21.7, "Ga": 15.9}}, "structure": {"cell": {"a": 4.315, "c": 8.114}, "sites": [["La", "1a", 0, 0, 0], ["Pd", "1b", 0, 0, 0.5], ["Pd", "2h", 0.5, 0.5, 0.1653], ["Ga", "4i", 0, 0.5, 0.328]], "relaxed_in": "r²SCAN", "starting_structure": "a calculated one from the Alexandria database"}, "ground_state": {"method": "r²SCAN", "program": "our DFT code", "energy_above_hull_meV_per_atom": 101, "magnetic_order": "none"}, "run_times": {"this_property": ["Our DFT code, r²SCAN single point with Bader charges (8 atoms, 576 k-points): 42 s on 4 vCPUs (Intel Xeon)."]}}